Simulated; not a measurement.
{"formula": "MoC", "space_group": "P6_3/mmc", "property": "relaxed structure and ground state", "method": {"name": "r²SCAN", "program": "dft", "in_general": "The crystal is relaxed with density functional theory in a plane-wave PAW code, using r²SCAN, a meta-GGA functional, with spin. DFT starts from a learned potential's guess (PET-MAD or PET-OMat) where that lies near the starting structure, and from the starting structure too where the guess goes far. A few collinear magnetic orders are tried wherever a moment survives, and the relaxation keeps the starting symmetry unless such an order lowers it. All this is at 0 K, for perfectly ordered crystals, without zero-point energy, spin–orbit coupling, a Hubbard U or long-range dispersion forces."}, "structure": {"cell": {"a": 3.025, "c": 10.562}, "sites": [["Mo", "4f", "1/3", "2/3", 0.6194], ["C", "2a", 0, 0, 0], ["C", "2c", "1/3", "2/3", 0.25]], "relaxed_in": "r²SCAN", "starting_structure": "a calculated one from the Materials Project", "before_relaxation": {"space_group": "P6_3/mmc", "cell": {"a": 2.993, "c": 10.93}, "sites": [["Mo", "4f", "1/3", "2/3", 0.6212], ["C", "2a", 0, 0, 0], ["C", "2c", "1/3", "2/3", 0.25]]}}, "values": {"volume_Å3_per_atom": 10.46, "density_g_per_cm3": 8.57, "formation_energy_eV_per_atom": 0.072, "cohesive_energy_eV_per_atom": 6.55, "band_gap_eV": 0.0, "magnetic_order": "none"}, "notes_on_the_results": {"notes": ["Relaxed MoC: space group P6_3/mmc, 8 atoms in the primitive cell, 10.46 Å³ per atom, 8.57 g/cm³", "Neighbours: Mo has 6 C (3 at 2.15 and 3 at 2.23 Å) and 10 Mo (1 at 2.76, 6 at 3.03 and 3 at 3.07 Å) [MoC₆ octahedron, angles 86 to 93°]. C1 has 6 Mo at 2.15 Å. C2 has 6 Mo at 2.23 Å.", "DFT ends in this structure both from the starting structure and from a learned potential's guess.", "Formation energy: 0.072 eV per atom, from bcc Mo (space group Im-3m) and graphite (space group P6_3/mmc).", "Magnetism: no moments. No lower state came from starting with parallel or opposed spins.", "Band gap (r²SCAN): none, so it is a metal. The density of states at the Fermi level, averaged over about 0.1 eV, is 0.67 per eV per atom."]}, "run_times": {"this_calculation": ["The learned potential PET-MAD, first guess at the structure, which DFT may not use (8 atoms): 12 s on 4 vCPUs (AMD EPYC).", "r²SCAN single point, 10 runs (8 atoms): from 3 s (576 k-points, light settings) to 7 s (576 k-points, spin-polarised, light settings) on 4 vCPUs (AMD EPYC), summing to 52 s.", "r²SCAN single point, 2 runs (16 atoms, 288 k-points, spin-polarised, light settings): 8 to 9 s each on 16 vCPUs (Intel Xeon).", "r²SCAN relaxation, 2 runs (8 atoms): 5 s (243 k-points, 6 steps) and 9 s (576 k-points, 10 steps) on 4 vCPUs (AMD EPYC).", "r²SCAN relaxation (8 atoms, 1,280 k-points, 6 steps): 5 s on 16 vCPUs (Intel Xeon).", "r²SCAN single point with band energies (8 atoms, 676 k-points, bands at 226 k-points): 6 s on 4 vCPUs (AMD EPYC).", "Together these used 11 vCPU-minutes."]}}